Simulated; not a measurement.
{"formula": "Ba3V2S7", "space_group": "P6_3", "property": "dielectric response", "method": {"name": "r²SCAN+rVV10 finite displacements for the vibrations and the Born charges, by forces and Berry phases, and PBEsol+U (U = 2.4 eV on V) perturbation theory for the electronic permittivity, at 0 K, in its magnetic order and averaged over that order's domains", "program": "dft", "known_error": "In our tests on magnetic insulators, nearly all with a U, PBEsol's electronic permittivity on its own structures was typically 17% above the measured one (17 crystals, whose mean errors ran from 5 to 40%), and in CrN, where it stood in as it does here, both permittivities were about 35% above those of one measured film."}, "notes": ["The indices and the reflectance, at normal incidence, hold well below the gap and above the vibrations, and the polarisability is by Clausius and Mossotti's relation. A single permittivity is a mean over directions, and the single index and the reflectance follow from the mean electronic permittivity. The principal indices are listed lowest first, and the birefringence is their spread.", "Tensors have x along a and y in the plane of a and b, and a Born tensor is that of the atom at its site's listed position, with a row for each direction of the field. An element's sites are numbered in the structure's order.", "The listed frequencies are harmonic, at Γ and transverse, with each degenerate set given once. Stability away from Γ wasn't calculated.", "The static permittivity is for a cell that keeps its shape, so it leaves out any part from a piezoelectric strain.", "The remaining notes are on the crystal's structure and ground state.", "r²SCAN+rVV10 can choose the wrong magnetic order, or give one to a crystal that really has none."], "caution": "Some of these results are doubtful; see the notes after them.", "structure": {"cell": {"a": 11.106, "c": 5.941}, "sites": [["Ba", "6c", 0.1264, 0.3655, 0], ["V", "2a", 0, 0, 0.239], ["V", "2b", "1/3", "2/3", 0.5666], ["S", "2b", "1/3", "2/3", 0.209], ["S", "6c", 0.0685, 0.2021, 0.4884], ["S", "6c", 0.1262, 0.5967, 0.6871]], "relaxed_in": "r²SCAN+rVV10", "starting_structure": "a guess, made by putting other elements into another crystal's structure, and relaxing or resizing it with learned potentials"}, "values": {"static_permittivity": 13.0, "electronic_permittivity": 6.43, "ionic_permittivity": 6.61, "refractive_index": 2.54, "principal_refractive_indices": [2.44, 2.44, 2.718], "birefringence": 0.279, "reflectance_below_the_gap": 0.189, "electronic_polarisability_Å3_per_formula_unit": 48.8, "static_permittivity_tensor": [[10.8, 0, 0], [0, 10.8, 0], [0, 0, 17.5]], "electronic_permittivity_tensor": [[5.95, 0, 0], [0, 5.95, 0], [0, 0, 7.39]], "born_charges_e": [{"site": "Ba", "mean": 2.78, "tensor": [[2.01, -0.15, -0.24], [-0.04, 3.73, -0.38], [-0.06, 0.12, 2.59]]}, {"site": "V1", "mean": 2.48, "tensor": [[1.61, -0.02, 0], [0.02, 1.61, 0], [0, 0, 4.22]]}, {"site": "V2", "mean": 2.87, "tensor": [[2.69, 0.24, 0], [-0.24, 2.69, 0], [0, 0, 3.25]]}, {"site": "S1", "mean": -1.77, "tensor": [[-0.93, 0.05, 0], [-0.05, -0.93, 0], [0, 0, -3.44]]}, {"site": "S2", "mean": -2.18, "tensor": [[-1.57, 0.2, -0.02], [0.05, -2.22, 0], [-0.04, -0.02, -2.75]]}, {"site": "S3", "mean": -1.8, "tensor": [[-2.99, -0.54, 0.74], [-0.33, -1.21, 0.28], [0.52, 0.23, -1.18]]}], "infrared_active_frequencies_cm-1": [46, 54, 65, 78, 100, 114, 129, 134, 147, 149, 190, 196, 201, 212, 214, 221, 248, 298, 307, 419, 475, 496], "permittivity_that_each_adds": [0.32, 0.12, 0.62, 0.07, 1.11, 0.34, 1.81, 0.0, 0.2, 0.04, 0.0, 0.0, 0.03, 0.07, 1.09, 0.01, 0.03, 0.0, 0.34, 0.0, 0.26, 0.13], "other_optical_frequencies_cm-1": [57, 57, 69, 74, 88, 100, 118, 119, 138, 148, 165, 189, 194, 199, 216, 224, 227, 235, 238, 254, 283, 418, 494, 500], "highest_polar_longitudinal_frequency_cm-1": 511}, "ground_state": {"method": "r²SCAN+rVV10", "program": "dft", "energy_above_hull_meV_per_atom": 0, "magnetic_order": "ferromagnetic", "kind_of_order_is_decided_in_this_method": false}, "notes_on_the_results": {"notes": ["Perturbation theory here doesn't take r²SCAN with spin, so the electronic permittivity is PBEsol+U's, on the same structure. HSE06 gave no electronic permittivity. Its response stopped, since the state that its electrons had reached wasn't a minimum of the energy. So PBEsol stood in for HSE06, with a U of 2.4 eV on V. In our tests PBEsol+U's value was 8 to 34% above HSE06's in seven magnets, and 81% in one with a narrow gap, so it doesn't compare well with another crystal's in HSE06.", "Of the 6.61 that the ions add to the mean permittivity, 1.81 comes from the vibration at 129 cm⁻¹ (kinetic energy 43% S, 38% Ba and 19% V), 1.11 from that at 100 cm⁻¹ (44% Ba, 40% S and 16% V) and 1.09 from that at 214 cm⁻¹ (59% V and 41% S). The lowest vibration that adds 0.1 or more is at 46 cm⁻¹ (84% Ba and 16% S), and adds 0.32. The polar vibrations' mean frequency, weighted by what each adds and taken over inverse squares, is 101 cm⁻¹.", "The lowest optical vibration's kinetic energy is 84% Ba and 16% S, and the highest one's 50% S and 50% V.", "With so narrow a gap the electronic permittivity can be far off.", "For comparison, the crystal was relaxed again and calculated wholly in PBEsol, with a U of 2.4 eV on V, without dispersion forces. Its volume there is 2.2% smaller, and its space group is P1. Its gap on the k-mesh is then 0.90 eV. That gives a mean electronic permittivity of 6.59 and a static one of 13.7, with the lowest vibration at 45 cm⁻¹. That relaxation, and any run in PBEsol with phonons or Berry phases, count in this record's times, but not in its values.", "The remaining notes are on the crystal's structure and ground state.", "The magnetic order is undecided, since the lowest states are too close to rank with confidence.", "A distortion to a lower symmetry shifts atoms by up to 0.02 Å, which is averaged out in the structure that is given.", "Calculated moments can open a gap as narrow as this crystal's in one that is really a metal, as r²SCAN's do in TaSe₂, though a real gap may also be wider."]}, "run_times": {"this_property": ["r²SCAN+rVV10 finite-difference Γ-point phonons with their ground state (24 atoms, 64 k-points, spin-polarised): 53 min on 16 vCPUs (AMD EPYC).", "r²SCAN+rVV10 single point with Berry-phase polarisation, 73 runs (24 atoms, 112 k-points, spin-polarised): 71 s to 5.0 min each on 16 vCPUs, summing to 2.8 h.", "HSE06 single point (24 atoms, 12 k-points, spin-polarised): 2.6 min on 16 vCPUs (AMD EPYC).", "HSE06 DFPT permittivity and Born charges with their ground state, stopped by an error, 2 runs (24 atoms, 12 k-points, spin-polarised): 20 to 21 min each on 32 vCPUs (AMD EPYC).", "PBEsol+U single point, 7 runs (24 atoms, spin-polarised): from 21 s (12 k-points, light settings) to 59 s (16 k-points) on 4 vCPUs, summing to 4.2 min.", "PBEsol+U single point, 3 runs (24 atoms, spin-polarised): from 18 s (16 k-points) to 83 s (96 k-points) on 16 vCPUs (AMD EPYC), summing to 2.7 min.", "PBEsol+U search for the lowest filling of the orbitals, 4 runs (24 atoms, spin-polarised, light settings): from 36 s (8 k-points) to 8.6 min (9 k-points) on 4 vCPUs, summing to 17 min.", "PBEsol+U single point with band energies, 4 runs (24 atoms, spin-polarised): from 66 s (64 k-points, bands at 29 k-points) to 2.5 min (64 k-points, bands at 139 k-points) on 16 vCPUs, summing to 6.8 min.", "PBEsol+U DFPT permittivity and Born charges with their ground state (24 atoms, 48 k-points, 432-point k-mesh for the field's response in a reduced basis, spin-polarised): 12 min on 32 vCPUs (AMD EPYC).", "PBEsol+U relaxation, 3 runs (24 atoms, spin-polarised): from 32 s (36 k-points, 2 steps) to 88 s (80 k-points, 2 steps) on 16 vCPUs (AMD EPYC), summing to 3.4 min.", "PBEsol+U DFPT Γ-point phonons, permittivity and Born charges with their ground state (24 atoms, 48 k-points, 432-point k-mesh for the field's response in a reduced basis, spin-polarised): 3.7 h on 32 vCPUs (Intel Xeon).", "Together these used 211 vCPU-hours."]}}